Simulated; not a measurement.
{"formula": "Pd5GaTe", "space_group": "P4/mmm", "property": "plasma frequency and Fermi velocity", "method": {"name": "r²SCAN", "program": "The DFT code and BoltzTraP2 26.3.1", "known_error": "In our tests on 28 metals, its plasma frequencies missed the measured ones by 13% in the median and were mostly too high, most of all in the magnets Fe and FeSn, at 1.7 and 2.6 times the measured."}, "notes": ["BoltzTraP2 interpolated the bands from 175 irreducible k-points. The sums over the Fermi surface are at 300 K, without spin–orbit coupling. The plasma frequency is Drude's, unscreened. All electrons are taken to have one mean free path λ, which isn't calculated. Correlations that make electrons heavier are left out."], "values": {"plasma_frequency_eV": 3.43, "rms_fermi_velocity_1e5_m_per_s": 3.89, "resistivity_times_mean_free_path_1e-16_ohm_m2": 18.6, "lowest_plasma_frequency_eV": 3.42, "highest_plasma_frequency_eV": 3.47, "resistivity_times_mean_free_path_along_best_axis_1e-16_ohm_m2": 17.9, "resistivity_times_mean_free_path_along_worst_axis_1e-16_ohm_m2": 20.1}, "structure": {"cell": {"a": 4.015, "c": 7.279}, "sites": [["Pd", "1a", 0, 0, 0], ["Pd", "4i", 0, 0.5, 0.253], ["Ga", "1c", 0.5, 0.5, 0], ["Te", "1b", 0, 0, 0.5]], "relaxed_in": "r²SCAN", "starting_structure": "a calculated one, made by putting other elements into a structure from the Materials Project or the Crystallography Open Database and relaxing it with the learned potential PET-OMat"}, "ground_state": {"method": "r²SCAN", "program": "dft", "energy_above_hull_meV_per_atom": 21, "magnetic_order": "none"}, "notes_on_the_results": {"notes": ["The plasma frequency is 3.42 eV in the ab plane and 3.47 along c, with a root mean square of 3.43. On their own k-mesh, these sums have 0.50 states per eV and atom at the Fermi level.", "The resistivity times λ is 17.9 × 10⁻¹⁶ Ω m² in the ab plane and 20.1 along c, with a harmonic mean of 18.6."]}, "run_times": {"this_property": ["r²SCAN single point with band energies, 2 runs (7 atoms, 384 k-points): 11 s (bands at 75 k-points) and 12 s (bands at 175 k-points) on 4 vCPUs (AMD EPYC).", "r²SCAN single point with band energies (7 atoms, 384 k-points, bands at 320 k-points): 8 s on 16 vCPUs (AMD EPYC).", "BoltzTraP2, band interpolation and Boltzmann transport, 2 runs (7 atoms, 5 bands): 6 s (75 irreducible k-points) and 9 s (175 irreducible k-points) on 4 vCPUs (AMD EPYC).", "Together these used 4.7 vCPU-minutes."]}}